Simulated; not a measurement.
{"formula": "CsGeBr3", "space_group": "R3m", "property": "relaxed structure and ground state", "method": {"name": "PBE0", "program": "dft", "in_general": "The crystal is relaxed with density functional theory in a plane-wave PAW code, using PBE0, a hybrid functional with a quarter of exact exchange, with spin. DFT starts from a learned potential's guess (PET-MAD or PET-OMat) where that lies near the starting structure, and from the starting structure too where the guess goes far. A few collinear magnetic orders are tried wherever a moment survives, and the relaxation keeps the starting symmetry unless such an order lowers it. All this is at 0 K, for perfectly ordered crystals, without zero-point energy, spin–orbit coupling, a Hubbard U or long-range dispersion forces. Here r²SCAN relaxes each crystal first and searches its magnetic orders. PBE0 then relaxes it again on a coarser k-mesh, and its energy is corrected to the usual mesh by the change that r²SCAN shows between the two. In HSE06, where we tested it, that leaves an error of about 2 meV per atom in an insulator, and up to 20 in a metal. Where both functionals give a crystal no moments and a gap of over 0.15 eV, and r²SCAN shows that the coarser mesh displaces its structure, that is corrected in the same way.", "caveats": ["Here k is in the reciprocal axes of the conventional cell. PBE0 is meant for wide gaps. In our tests, those that it put under 5 eV were 0.5 eV too wide on average, though ZnO's and AgCl's were a little too narrow."]}, "structure": {"cell": {"a": 8.02, "c": 10.362}, "sites": [["Cs", "3a", 0, 0, 0], ["Ge", "3a", 0, 0, 0.4804], ["Br", "9b", 0.1559, 0.8441, 0.355]], "relaxed_in": "PBE0", "starting_structure": "a calculated one from the Materials Project", "before_relaxation": {"space_group": "R3m", "cell": {"a": 7.939, "c": 10.005}, "sites": [["Cs", "3a", 0, 0, 0], ["Ge", "3a", 0, 0, 0.4758], ["Br", "9b", 0.1589, 0.8411, 0.3452]]}}, "values": {"volume_Å3_per_atom": 38.49, "density_g_per_cm3": 3.84, "formation_energy_eV_per_atom": -1.206, "band_gap_eV": 2.87, "least_direct_gap_eV": 2.87, "magnetic_order": "none"}, "notes_on_the_results": {"notes": ["Relaxed CsGeBr₃: space group R3m, 5 atoms in the primitive cell, 38.49 Å³ per atom, 3.84 g/cm³", "Neighbours: Cs has 12 Br (6 at 4.02, 3 at 4.06 and 3 at 4.27 Å) [CsBr₁₂ cuboctahedron]. Ge has 6 Br (3 at 2.53 and 3 at 3.27 Å) [GeBr₃ trigonal pyramid]. Br has 2 Ge at 2.53 and 3.27 Å (170° apart) and 4 Cs (2 at 4.02, 1 at 4.06 and 1 at 4.27 Å).", "Formation energy: −1.206 eV per atom, from bcc Cs (space group Im-3m), Ge (space group Fd-3m) and solid Br₂ (space group Cmce).", "Magnetism: no moments.", "r²SCAN had relaxed the crystal to 36.71 Å³ per atom.", "Band gap (PBE0): 2.87 eV, direct, at the zone-boundary point k = (0, 0, 1.5). On this structure r²SCAN's gap is 1.89 eV, and direct. Here k is in the reciprocal axes of the conventional cell. PBE0 is meant for wide gaps. In our tests, those that it put under 5 eV were 0.5 eV too wide on average, though ZnO's and AgCl's were a little too narrow."]}, "run_times": {"this_calculation": ["r²SCAN single point, 3 runs (5 atoms): from 4 s (32 k-points) to 7 s (200 k-points) on 4 vCPUs (AMD EPYC), summing to 17 s.", "r²SCAN relaxation, 2 runs (5 atoms): 7 s (54 k-points, 7 steps) and 17 s (256 k-points, 6 steps) on 4 vCPUs (AMD EPYC).", "PBE0 relaxation (5 atoms, 32 k-points, 9 steps): 23 s on 16 vCPUs (AMD EPYC).", "r²SCAN single point with band energies, 2 runs (5 atoms, 54 k-points): 4 s (bands at 3 k-points) and 7 s (bands at 50 k-points) on 4 vCPUs (AMD EPYC).", "PBE0 single point (5 atoms, 54 k-points): 7 s on 16 vCPUs (AMD EPYC).", "Together these used 11 vCPU-minutes."]}}